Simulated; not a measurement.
{"formula": "Zr2(PO4)2(SO4)", "space_group": "Pc", "property": "refractive index and optical absorption", "method": {"name": "r²SCAN by independent particles, moved to HSE06's gap, without excitons, local fields, phonons or spin–orbit coupling", "program": "dft", "known_error": "In our tests on 54 crystals with direct gaps over 1.2 eV, it missed the refractive index measured below the gap by 3% on average, while Abbe numbers were about a quarter too high, and absorption near the edge was often only half the measured."}, "notes": ["The onsets share the error of HSE06's gap. In our tests on 19 crystals other than halides to which it gave over 6 eV, HSE06 missed the measured gap, mostly an edge of absorption, by 0.65 eV on average, and was usually too narrow.", "Coordinates of k are in the reciprocal axes of the conventional cell.", "The remaining notes are on the crystal's structure and ground state.", "The gap in r²SCAN is typically 20 to 30% too narrow, by our tests."], "values": {"refractive_index_at_long_wavelengths": 1.66, "electronic_permittivity": 2.75, "refractive_index_at_589_nm": 1.68, "birefringence_at_long_wavelengths": 0.004, "birefringence_at_589_nm": 0.005, "abbe_number": 46, "onset_of_direct_absorption_at_1_per_μm_eV": 6.29, "onset_above_band_gap_eV": 0.06, "onset_of_direct_absorption_at_10_per_μm_eV": 6.44, "direct_absorption_at_589_nm_per_μm": 0, "efficiency_of_an_ideal_solar_cell_0.5_μm_thick_by_direct_absorption_percent": 0.0}, "structure": {"cell": {"a": 8.948, "b": 9.01, "c": 15.267, "beta": 125.39}, "sites": [["Zr", "2a", 0, 0.2111, 0], ["Zr", "2a", 0.2374, 0.213, 0.743], ["Zr", "2a", 0.5019, 0.2822, 0.511], ["Zr", "2a", 0.7382, 0.2818, 0.2414], ["P", "2a", 0.1185, 0.1377, 0.4788], ["P", "2a", 0.3362, 0.3624, 0.9813], ["P", "2a", 0.6204, 0.3668, 0.7701], ["P", "2a", 0.8407, -0.0008, 0.1227], ["S", "2a", 0.4102, 0.1386, 0.2709], ["S", "2a", 0.9055, 0.499, 0.126], ["O", "2a", 0.016, 0.0879, 0.7028], ["O", "2a", 0.0637, 0.0266, 0.9536], ["O", "2a", 0.063, 0.3998, 0.6846], ["O", "2a", 0.1713, 0.345, 0.9866], ["O", "2a", 0.1714, 0.1746, 0.5909], ["O", "2a", 0.2444, 0.1745, 0.1653], ["O", "2a", 0.2837, 0.162, 0.4741], ["O", "2a", 0.3094, 0.2616, 0.8924], ["O", "2a", 0.3534, 0.4761, 0.457], ["O", "2a", 0.4007, 0.0146, 0.8018], ["O", "2a", 0.4302, 0.2442, 0.3504], ["O", "2a", 0.4545, 0.3381, 0.7718], ["O", "2a", 0.5112, 0.3169, 0.0891], ["O", "2a", 0.5731, 0.1475, 0.2691], ["O", "2a", 0.5778, 0.3225, 0.6608], ["O", "2a", 0.6783, 0.1074, 0.5598], ["O", "2a", 0.6758, 0.4698, 0.2919], ["O", "2a", 0.737, 0.4197, 0.5484], ["O", "2a", 0.78, 0.2692, 0.8558], ["O", "2a", 0.8054, 0.1084, 0.1856], ["O", "2a", 0.8638, 0.0834, 0.0443], ["O", "2a", 0.8904, 0.4238, 0.2064], ["O", "2a", 0.9411, 0.3912, 0.0686], ["O", "2a", 0.9596, 0.236, 0.3948]], "relaxed_in": "r²SCAN", "starting_structure": "a calculated one from the Materials Project"}, "ground_state": {"method": "r²SCAN", "program": "dft", "energy_above_hull_meV_per_atom": 0, "magnetic_order": "none"}, "notes_on_the_results": {"notes": ["Every transition is moved up by 1.19 eV, which makes the least direct gap 6.26 eV, as in HSE06. The band gap in HSE06 is 6.23 eV, and without phonons nothing is absorbed between the two.", "The transition across r²SCAN's least direct gap, at a point near k = (0.13, 0.08, −0.19), is weak: its Kane energy 2|p|²/m is 0.04 eV, as a mean over polarisations. The first transition at that point whose mean Kane energy is 1 eV or more lies 0.41 eV higher.", "The polarisations' onsets lie close together: their spread, from where one reaches 1 per μm to where all do, is 0.04 eV.", "Up to 13 eV, the mean ε₂, smoothed by 0.1 eV, has peaks of 3.6 at 7.3 eV, 1.7 at 8.5 eV and 2.6 at 12.2 eV."]}, "run_times": {"this_property": ["HSE06 single point with band energies (68 atoms, 4 k-points, bands at 6 k-points): 1.9 min on 32 vCPUs (Intel Xeon).", "r²SCAN single point with independent-particle optics (68 atoms, 24 k-points, 12-point k-mesh for the optics, 474 bands, k·p interpolation between the k-points): 3.0 min on 16 vCPUs (Intel Xeon).", "r²SCAN single point with independent-particle optics (68 atoms, 24 k-points, 1 k-point for the optics, 170 empty bands): 1.8 min on 16 vCPUs (AMD EPYC).", "Together these used 2.3 vCPU-hours."]}}